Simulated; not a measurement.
{"material": "amorphous SiO₂/largely crystalline HfO₂ with an oxide layer of La, at 10.9×10¹⁴ cations/cm²", "family": "thinner and thicker dipole layers between amorphous silica and largely crystalline hafnia", "design": {"dopant": "La", "codopant": null, "share": 50, "cations": 12}, "added_cations_1e14_per_cm2": {"La": 10.88}, "method": "Learned potentials made this structure. NEP89 quenched the two films, and PET-MAD relaxed them, and then, with every mass set to 25 u, melted the middle of the stack at 5000 K, held it at 3200 K for 4.5 ps, cooled it to 1400 K in 9 ps and then to 100 K, and relaxed it. r²SCAN at 500 eV (PAW, Γ point, dipole correction) then relaxed it for up to 12 steps, towards 0.12 eV/Å. Atoms tagged 0 stayed where the potentials put them, and those tagged 2 moved as one body. The undoped stacks' and crystalline oxides' values were calculated beforehand in the DFT code, with the same PAW files. A threshold shift is the vacuum step of a blank, which is the same stack with a layer of HfO₂, less this stack's. The blank's layer has as many cations as this one. What HSE06 adds to the blank is taken from a blank with eight. No cell was tested for whether bonds still join the silica to the hafnia.", "check_against_measurements": "At this dose the method failed its check. With La, Al and Y, mean shifts from the blank were 0.37 V off, where predicting no shift gives 0.29, though the three came out in the measured order. From the stack with no layer, which wasn't the check's zero, they were 0.20 V off. The measured values were interpolated or scaled from other doses, and the other elements and quantities are unchecked at this one. Measured with La alone, in other stacks: −55 mV for each 10¹⁴/cm² (Suarez-Segovia et al., IEEE Electron Device Letters), and −0.35 V from a cap of unknown dose (Sato et al., VLSI Symposium 2008).", "limits": "There is no silicon channel, gate metal or fixed charge, and the layer was put at the interface by hand. The potentials have no explicit long-range electrostatics. PET-MAD's energies favour large dipoles more than r²SCAN's do, so it probably exaggerates differences between layers. The slab's free faces can set its gap. The melt's height is fixed by an assumed volume for each oxide, which the added thickness mostly repeats.", "note": "This is one small glass. Its step scatters from glass to glass by 0.6 to 1.2 V, depending on the layer, so only the mean of many is a prediction. A state's shares are as the DFT code divides it among the atoms, and another division would give other shares.", "zero_of_the_shifts": "The blank only adds HfO₂ to HfO₂, which should shift nothing, yet its vacuum step lies 0.41 ± 0.05 V from that of the stack with no layer, for an unknown cause. So the zero of these shifts is unsure by about that much, and those from the blank were mostly more negative than the measured ones.", "threshold_shift_of_all_cells_V": {"mean": -0.911, "standard_error": 0.063, "cells": 128, "mean_from_the_stack_with_no_layer": -0.501}, "r2SCAN": {"vacuum_step_hafnia_less_silica_eV": -1.754, "slab_gap_eV": 4.063, "highest_filled_state_shares": {"O": 0.94, "Si": 0.0, "Hf": 0.04, "La": 0.02}, "lowest_empty_state_shares": {"O": 0.39, "Si": 0.0, "Hf": 0.6, "La": 0.0}, "threshold_shift_V": -0.193, "largest_force_left_eV_per_angstrom": 0.126, "dopants": {"La": {"effective_coordination_number": 5.7, "oxygen_bond_angstrom": 2.435, "share_of_its_oxygens_on_Si": 0.4, "share_of_its_oxygens_on_Hf": 0.62}}, "Si_O_Si_bridges": 40, "oxygens_on_one_Si": 16, "O_O_bonds": 0}, "structure_from_the_learned_potentials": {"cell_angstrom": [10.5, 10.5, 31.0], "elements": "O O O O O Si O Si O O O O Si O Si O Si O Si O O O O Si O Si Si Si O Si O O O Si O Si Si O Si Si O O Si O O Si O Si O O O O O O O Si Si O O O O Si O O O O O O Si O O Si O O O O Hf O Hf Hf Hf Hf O O O O O O O Hf O O O O O O Hf O Hf Hf O O O O O O Hf O O O O Hf O Hf O O O Hf O Hf O O O O Hf O O O O O Hf Hf Hf O O Hf Hf O O Hf O Hf Hf Hf O La O O La La La O La O La La La La La O O O La O La O O O O O O O O O", "tags": "111010001010100110011111111010010001111111010010001100111010000001000010112111222221212221211121221211112122112121212222221122122212111112112112111111111111111111111111111111", "positions_angstrom": [[4.627, 1.839, 10.336], [2.49, 7.813, 10.054], [7.705, 5.956, 12.66], [7.817, 4.798, 8.065], [9.576, 4.239, 15.397], [1.522, 1.25, 6.314], [5.402, 3.393, 7.808], [4.64, 0.647, 6.445], [5.909, 3.971, 11.76], [2.52, 8.545, 5.494], [4.092, 4.361, 9.9], [1.077, 5.396, 6.794], [4.509, 0.447, 9.536], [9.558, 6.74, 8.026], [8.636, 4.002, 6.908], [9.326, 1.104, 9.368], [2.602, 7.696, 11.684], [3.071, 0.876, 6.2], [10.462, 2.067, 8.667], [3.756, 8.788, 12.213], [1.242, 8.006, 12.512], [7.666, 6.673, 9.981], [4.255, 3.583, 14.801], [10.412, 4.617, 16.777], [10.1, 0.522, 11.844], [2.485, 0.396, 15.528], [5.29, 9.044, 11.774], [1.106, 8.886, 6.211], [5.978, 7.588, 11.696], [4.436, 5.568, 5.813], [0.708, 10.421, 5.751], [0.652, 2.944, 9.884], [4.964, 9.688, 5.811], [10.241, 6.297, 6.606], [1.336, 2.779, 5.708], [6.878, 0.777, 13.049], [4.627, 3.309, 11.046], [3.375, 9.502, 15.678], [4.158, 2.414, 13.726], [8.986, 1.231, 10.974], [3.039, 6.23, 12.184], [9.678, 5.098, 9.988], [2.011, 4.146, 6.341], [8.959, 2.88, 11.197], [1.316, 8.785, 7.838], [4.153, 4.334, 8.292], [0.176, 4.387, 12.326], [5.995, 3.208, 6.283], [0.04, 7.7, 5.828], [4.352, 5.691, 7.433], [0.317, 0.432, 19.391], [5.696, 1.843, 13.429], [7.597, 3.036, 6.178], [9.241, 5.176, 5.939], [3.046, 10.243, 9.385], [10.253, 3.884, 10.869], [7.589, 7.137, 11.551], [9.753, 3.099, 7.649], [5.986, 9.842, 13.101], [5.626, 4.54, 5.418], [3.855, 8.33, 7.733], [4.02, 8.399, 6.103], [4.667, 7.1, 5.367], [5.421, 1.825, 5.679], [1.115, 1.322, 7.859], [5.401, 9.88, 10.413], [2.792, 3.655, 7.694], [5.012, 0.698, 8.029], [2.661, 8.774, 8.755], [3.067, 4.83, 5.299], [8.514, 8.372, 11.914], [8.626, 5.834, 8.994], [9.912, 7.388, 14.99], [5.703, 1.126, 18.218], [2.187, 2.021, 25.7], [5.589, 3.07, 21.89], [3.957, 9.752, 21.634], [5.731, 0.376, 22.025], [7.437, 8.418, 25.273], [2.185, 5.832, 24.178], [0.436, 8.419, 25.276], [0.437, 3.168, 25.275], [7.437, 6.945, 23.885], [0.358, 7.824, 19.425], [0.436, 9.67, 23.691], [2.759, 8.501, 20.59], [0.437, 1.697, 23.885], [5.688, 7.273, 25.699], [0.437, 4.42, 23.693], [5.681, 1.682, 20.282], [9.184, 9.712, 25.646], [2.242, 0.218, 22.128], [3.918, 0.496, 20.062], [3.287, 6.337, 14.951], [9.186, 2.021, 25.699], [8.699, 7.996, 21.131], [3.937, 8.418, 25.276], [7.436, 1.696, 23.885], [7.204, 10.233, 17.695], [5.686, 5.832, 24.177], [2.298, 3.274, 21.284], [9.019, 0.329, 21.837], [5.719, 5.616, 21.969], [1.197, 5.526, 16.347], [2.186, 7.272, 25.701], [0.271, 3.193, 17.461], [5.685, 0.583, 24.175], [9.186, 7.271, 25.701], [2.733, 7.316, 18.058], [0.535, 5.363, 19.894], [3.934, 4.418, 23.694], [0.552, 4.293, 21.612], [7.436, 9.669, 23.689], [7.27, 4.324, 21.581], [3.934, 9.668, 23.692], [7.517, 2.664, 20.375], [2.184, 9.713, 25.649], [2.186, 0.583, 24.176], [0.437, 6.946, 23.886], [9.186, 0.583, 24.174], [5.686, 2.022, 25.7], [5.686, 4.464, 25.651], [7.397, 10.426, 19.814], [7.487, 5.408, 19.86], [7.436, 3.168, 25.276], [3.936, 1.696, 23.886], [6.394, 0.199, 15.825], [3.936, 6.944, 23.889], [7.434, 4.419, 23.692], [2.183, 4.463, 25.652], [9.086, 1.393, 19.915], [9.187, 5.832, 24.176], [7.369, 9.399, 21.564], [9.172, 5.285, 21.938], [10.266, 2.835, 20.563], [5.343, 9.182, 15.298], [4.034, 4.293, 21.446], [9.186, 4.461, 25.649], [5.604, 8.521, 20.976], [3.261, 5.78, 16.832], [5.687, 9.714, 25.648], [2.102, 6.692, 20.007], [9.187, 6.55, 19.72], [3.936, 3.167, 25.277], [4.493, 3.154, 19.64], [5.79, 6.821, 19.301], [2.649, 1.013, 17.035], [8.121, 7.72, 18.353], [2.007, 2.495, 19.021], [9.976, 9.329, 13.308], [7.718, 6.288, 15.947], [5.3, 5.654, 17.243], [10.422, 8.212, 17.053], [3.158, 3.892, 17.414], [5.289, 3.197, 16.97], [7.975, 3.804, 13.238], [4.99, 5.707, 13.46], [3.582, 9.668, 18.234], [1.119, 5.923, 13.863], [8.882, 9.804, 16.568], [3.807, 5.67, 19.911], [2.124, 5.812, 21.987], [9.596, 1.54, 16.045], [3.218, 1.213, 14.316], [0.467, 9.478, 21.258], [5.587, 8.789, 17.366], [9.499, 5.678, 17.648], [8.413, 1.466, 17.952], [3.591, 3.058, 12.331], [6.756, 4.493, 15.056], [7.449, 0.885, 11.512], [0.927, 0.053, 15.258], [6.115, 7.49, 14.759], [8.168, 1.083, 13.976]]}, "structure_after_r2SCAN": {"cell_angstrom": [10.5, 10.5, 31.0], "elements": "O O O O O Si O Si O O O O Si O Si O Si O Si O O O O Si O Si Si Si O Si O O O Si O Si Si O Si Si O O Si O O Si O Si O O O O O O O Si Si O O O O Si O O O O O O Si O O Si O O O O Hf O Hf Hf Hf Hf O O O O O O O Hf O O O O O O Hf O Hf Hf O O O O O O Hf O O O O Hf O Hf O O O Hf O Hf O O O O Hf O O O O O Hf Hf Hf O O Hf Hf O O Hf O Hf Hf Hf O La O O La La La O La O La La La La La O O O La O La O O O O O O O O O", "tags": "111010001010100110011111111010010001111111010010001100111010000001000010112111222221212221211121221211112122112121212222221122122212111112112112111111111111111111111111111111", "positions_angstrom": [[4.495, 1.855, 10.27], [2.515, 7.805, 10.034], [7.623, 6.058, 12.622], [7.817, 4.798, 8.065], [9.536, 4.357, 15.084], [1.522, 1.25, 6.314], [5.402, 3.393, 7.808], [4.64, 0.647, 6.445], [5.79, 3.826, 11.82], [2.52, 8.545, 5.494], [4.103, 4.423, 9.884], [1.077, 5.396, 6.794], [4.434, 0.455, 9.5], [9.558, 6.74, 8.026], [8.636, 4.002, 6.908], [9.312, 1.089, 9.327], [2.552, 7.671, 11.656], [3.071, 0.876, 6.2], [10.462, 2.067, 8.667], [3.714, 8.751, 12.24], [1.155, 8.006, 12.399], [7.571, 6.598, 9.911], [4.19, 3.432, 14.571], [10.132, 4.685, 16.591], [9.828, 0.739, 11.92], [2.112, 0.382, 15.217], [5.225, 8.97, 11.665], [1.106, 8.886, 6.211], [5.807, 7.484, 11.502], [4.436, 5.568, 5.813], [0.708, 10.421, 5.751], [0.626, 2.932, 9.896], [4.964, 9.688, 5.811], [10.241, 6.297, 6.606], [1.336, 2.779, 5.708], [6.57, 0.86, 12.812], [4.505, 3.301, 11.002], [3.129, 9.595, 15.281], [3.778, 2.353, 13.481], [8.791, 1.329, 10.871], [2.901, 6.184, 12.122], [9.733, 5.18, 9.983], [2.011, 4.146, 6.341], [8.771, 2.99, 10.966], [1.316, 8.785, 7.838], [4.153, 4.334, 8.292], [0.029, 4.278, 12.319], [5.995, 3.208, 6.283], [0.04, 7.7, 5.828], [4.352, 5.691, 7.433], [-0.142, 0.509, 18.908], [5.064, 1.443, 13.043], [7.597, 3.036, 6.178], [9.241, 5.176, 5.939], [2.97, 10.266, 9.351], [10.178, 3.88, 10.813], [7.435, 7.139, 11.435], [9.753, 3.099, 7.649], [6.058, 9.737, 12.904], [5.626, 4.54, 5.418], [3.855, 8.33, 7.733], [4.02, 8.399, 6.103], [4.667, 7.1, 5.367], [5.421, 1.825, 5.679], [1.115, 1.322, 7.859], [5.296, 9.847, 10.336], [2.792, 3.655, 7.694], [5.012, 0.698, 8.029], [2.661, 8.774, 8.755], [3.067, 4.83, 5.299], [8.295, 8.449, 11.652], [8.626, 5.834, 8.994], [9.756, 7.484, 14.792], [5.306, 1.142, 17.869], [1.81, 2.19, 25.264], [5.231, 3.228, 21.519], [3.547, 9.959, 21.219], [5.361, 0.547, 21.614], [7.06, 8.587, 24.837], [1.808, 6.001, 23.742], [0.059, 8.588, 24.84], [0.06, 3.337, 24.839], [7.06, 7.114, 23.449], [-0.01, 7.953, 19.078], [0.059, 9.839, 23.255], [2.359, 8.65, 20.299], [0.06, 1.866, 23.45], [5.31, 7.442, 25.263], [0.06, 4.589, 23.257], [5.33, 1.821, 19.9], [8.807, 9.881, 25.211], [1.838, 0.422, 21.703], [3.488, 0.738, 19.683], [3.038, 6.186, 14.841], [8.808, 2.19, 25.263], [8.272, 8.14, 20.71], [3.56, 8.587, 24.841], [7.058, 1.864, 23.449], [6.916, 10.299, 17.286], [5.309, 6.001, 23.741], [1.966, 3.43, 20.894], [8.631, 0.499, 21.418], [5.34, 5.794, 21.503], [0.904, 5.677, 16.372], [1.809, 7.44, 25.266], [-0.044, 3.226, 17.215], [5.308, 0.752, 23.739], [8.809, 7.44, 25.265], [2.414, 7.578, 17.727], [0.198, 5.503, 19.502], [3.557, 4.587, 23.258], [0.202, 4.42, 21.182], [7.059, 9.838, 23.254], [6.905, 4.465, 21.159], [3.557, 9.837, 23.256], [7.146, 2.819, 19.95], [1.807, 9.882, 25.214], [1.808, 0.752, 23.74], [0.06, 7.115, 23.45], [8.809, 0.752, 23.738], [5.309, 2.191, 25.264], [5.308, 4.633, 25.216], [7.104, 10.584, 19.387], [7.129, 5.522, 19.46], [7.059, 3.336, 24.84], [3.559, 1.865, 23.451], [6.106, 0.238, 15.467], [3.559, 7.114, 23.453], [7.057, 4.588, 23.256], [1.806, 4.632, 25.216], [8.717, 1.567, 19.449], [8.81, 6.001, 23.741], [7.007, 9.578, 21.131], [8.813, 5.434, 21.515], [9.914, 2.936, 20.21], [5.074, 9.214, 14.91], [3.684, 4.454, 21.007], [8.809, 4.63, 25.213], [5.2, 8.8, 20.431], [2.996, 5.796, 16.747], [5.31, 9.882, 25.213], [1.735, 6.874, 19.634], [8.834, 6.651, 19.314], [3.559, 3.336, 24.841], [4.206, 3.326, 19.268], [5.473, 6.967, 18.947], [2.173, 0.949, 16.742], [7.796, 7.81, 17.944], [1.787, 2.539, 18.656], [9.842, 9.269, 13.02], [7.528, 6.481, 15.697], [5.037, 5.734, 16.984], [10.346, 8.479, 16.746], [2.923, 3.863, 17.034], [5.23, 3.318, 16.666], [7.997, 3.885, 13.142], [4.82, 5.591, 13.369], [3.438, 9.801, 17.874], [0.935, 5.898, 13.795], [8.633, 9.931, 16.251], [3.379, 5.771, 19.371], [1.797, 5.963, 21.571], [9.38, 1.61, 15.744], [2.589, 1.384, 14.036], [0.066, 9.654, 20.829], [5.354, 8.827, 16.978], [9.058, 5.6, 17.406], [7.976, 1.665, 17.489], [3.308, 3.161, 12.14], [6.657, 4.518, 14.973], [7.235, 0.98, 11.309], [0.581, -0.1, 14.994], [5.804, 7.478, 14.492], [7.7, 1.478, 13.788]]}, "run_times": ["melt and quench of 2 cells with the learned potential PET-MAD, 64 runs (174 atoms): 2,395 to 6,739 s each on 4 vCPUs (AMD EPYC, Intel Xeon).", "r²SCAN relaxation, 128 runs (174 atoms): 139 to 1,175 s each on 16 vCPUs (AMD EPYC, Intel Xeon).", "HSE06 single point, 4 runs (174 atoms): 492 to 1,382 s each on 16 vCPUs (AMD EPYC, Intel Xeon)."]}